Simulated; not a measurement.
{"formula": "ZnRhF5", "space_group": "C2/c", "property": "elastic stiffness", "method": {"name": "r²SCAN, from the stresses under small strains with the atoms relaxed, at 0 K", "program": "dft", "known_error": "In our tests of r²SCAN on semiconductors and insulators without moments, the bulk modulus was typically 6% from the measured one (167 crystals), and the shear modulus 4%, mostly too high (57)."}, "notes": ["The remaining notes are on the crystal's structure and ground state.", "In our tests on compounds of Rh, Ir, Pd, Pt or Au with oxygen or a halogen, the gap in r²SCAN was typically 30 to 50% narrower than HSE06's, which may itself be too wide."], "caution": "Some of these results are doubtful; see the notes after them.", "values": {"bulk_modulus_GPa": null, "shear_modulus_GPa": null, "young_modulus_GPa": null, "poisson_ratio": null, "elastically_stable": null, "elastic_constants_GPa": null, "density_g_per_cm3": 4.97}, "structure": {"cell": {"a": 8.333, "b": 6.293, "c": 7.351, "beta": 114.21}, "sites": [["Zn", "4e", 0, 0.4811, 0.25], ["Rh", "4a", 0, 0, 0], ["F", "4e", 0, 0.1179, 0.25], ["F", "8f", -0.035, 0.3059, 0.5337], ["F", "8f", 0.2482, 0.5662, 0.8546]], "relaxed_in": "r²SCAN", "starting_structure": "a calculated one from the Alexandria database"}, "ground_state": {"method": "r²SCAN", "program": "dft", "energy_above_hull_meV_per_atom": 71, "magnetic_order": "none"}, "notes_on_the_results": {"notes": ["Two cells with opposite strains lie on average 0.05 meV per atom lower than they would if their stress were linear in the strain, so the stresses give no reliable elastic constants. That happens where the structure is a shallow saddle at 0 K, so that a small strain of either sign tips its atoms off their places.", "A linear fit to the stresses all the same gives, in GPa, C₁₁ = 116, C₁₂ = 25.1, C₁₃ = 74.8, C₂₂ = 137, C₂₃ = 49.0, C₃₃ = 157, C₄₄ = −17.7, C₅₅ = 48.1, C₆₆ = −4.8, C₁₅ = 32.8, C₂₅ = −5.5, C₃₅ = −8.3, C₄₆ = −0.6 (atoms relaxed under strains of about 1%, x along a and y in the plane of a and b). By those the crystal would be mechanically unstable, but such a fit can't show that it is. These numbers may be far off, and don't count as results.", "The remaining notes are on the crystal's structure and ground state.", "The crystal's relaxation moved far from the starting structure."]}, "run_times": {"this_property": ["r²SCAN relaxation in a fixed cell for the elastic constants, 9 runs (14 atoms, 128 k-points): from 7 s (1 step) to 23 s (7 steps) on 16 vCPUs, summing to 2.6 min."]}}